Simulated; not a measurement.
{"property": "core-level binding energies and their shifts (XPS)", "surface": "bare Ge(100), with buckled dimers (p(2×2))", "species": "PH3 (phosphine), adsorbed whole. Its P is bonded to 1 Ge of the surface.", "structure_from": "r²SCAN+rVV10 in our DFT code relaxed it, after a search with a learned potential. It's the lowest structure found in which the adsorbate stays whole, and its reactions, which may lead lower, weren't searched for. In that functional it lies at -1.04 eV from the clean slab and the free adsorbate.", "series": ["Core levels after adsorption of the hydrides of Si, P, S and Cl on bare Ge(100), with buckled dimers (p(2×2)), changing the element", "Core levels after adsorption of the hydrides of group 15 on bare Ge(100), with buckled dimers (p(2×2)), changing the element", "Core levels after adsorption of the compounds MH3 on bare Ge(100), with buckled dimers (p(2×2)), changing the central atom M", "Core levels after adsorption of PH3 on the bare (100) faces of group IV, changing the crystal", "Core levels after adsorption of PH3 on Ge(100), changing how the surface is ended"], "slab": "The slab was cut from the bulk crystal, with 7 atomic layers and an H-capped back. The lowest 2 layers and their H are held. Here its cell has 56 Ge, 19 H and P in all, on 1.28 nm², which makes 0.78 of the added species per nm². The p(2×2) buckling stands in for the real face's closely related c(4×2).", "definition": "A binding energy is the energy that takes one electron out of that atom's core shell, with the other electrons relaxed and the nuclei held, as in the main line of an X-ray photoelectron spectrum (XPS). It counts from the clean face's vacuum level, with the substrate's own lines held where they are on the clean face, as spectra are aligned in practice. A measured spectrum counts from the sample's Fermi level, and so lies several eV lower, so it's the distances between the lines here, the substrate's included, that compare with one. A shift is this line less the other, so that a positive one is a higher binding energy. Its initial-state part is the change in the depth of the shell's Kohn–Sham level without a hole, and its final-state part is the rest, which is negative where the hole is better screened. Satellites, multiplets and vibrations are left out.", "method": "Plane-wave PAW DFT in VASP 6.6.1, in r²SCAN, HSE06 and PBEsol, all on that one structure, with a cutoff of 450 eV, real-space projectors, Gaussian smearing of 0.05 eV, a shifted 2×2 mesh, and the Coulomb kernel cut off across the vacuum. The PAW files are Ge_d, H and P_GW. Each energy is the difference of two self-consistent total energies, with and without the hole (ΔSCF). The hole is spherical and has no spin, and the rest of the core is frozen. The runs have no spin. The electron leaves the slab. Our own classical correction turns the thin slab, with a hole in every cell, into a thick solid with one hole. It treats the hole as a charge in a layered dielectric (after Komsa and Pasquarello, Phys. Rev. Lett. 110, 095505, 2013), whose permittivity is the slab's own answer to a field in r²SCAN. With a hole the bands' fillings are held, with few or no empty bands, so VASP's warnings of too few bands and of their order are expected. The energy is minimised until a step gains under 3 meV, or for at most 16 steps (twice, if those still gain over 30), in PBEsol from the ground state's orbitals, and then in each other functional from the last one's. That aims at the state which grows out of the ground state, though where the hole pulls an empty level down, electrons can drift into it. Ge's 3d shell is in the valence, so a hole in its 3p shell stands in for one in 3d. HSE06 took one point of that mesh, plus r²SCAN's change from there to the whole mesh. Charges are Bader's, from critic2, and count the hole's own. They're only a rough guide to a shift, since a hole makes its atom's basin swell, and the border between two atoms of one element moves easily. So a species' gain of Bader electrons overstates what the hole draws from the slab, most of all where its atom is bonded to the surface. A bond here is a distance within about 0.4 Å of the sum of two covalent radii.", "scale": "The calculation gives only differences, so each functional is made to match one measured line of each element, which no shift depends on: P 2p3/2 at 137.04 eV in PH3 gas (our estimate from the 136.87 eV of Perry et al., 1974, on a later calibration); Ge 3d5/2 at 36.85 eV in GeH4 gas (our estimate from the unresolved doublet's 36.9 eV in Perry and Jolly, 1973, on a later calibration).", "known_errors": "Our lab check was on bare and ended faces of Si, Ge, diamond and SiC, small organic molecules on Si and Ge, and bare III–V faces. r²SCAN missed 31 measured shifts between two lines of one element in one sample by 0.12 eV on average, or 25% of their mean size (HSE06 by 0.12 eV and PBEsol by 0.14 eV), and by 0.6 at most, and had the right sign in 24 of the 25 of 0.2 eV or more. It missed 6 distances between lines of unlike elements by 0.17 eV on average, or 0.06% (HSE06 by 0.16 eV and PBEsol by 0.24 eV), and by 0.3 at most. In a change of those from one species or surface to another it missed by 0.23 eV, or 25% of the changes' mean size. That met our own marks. It had no case like this one, with such a species on this sort of substrate, so these values' errors may be larger. On the molecules by which we chose the PAW files, r²SCAN's shifts differed on average from those of all-electron PySCF, whose whole core relaxes, by 0.25 eV for P (7%; 6 molecules; 0.10 eV in the final-state part alone) and 0.04 eV for Ge (1%; 5 molecules; 0.10 eV in the final-state part alone). In tests on a few insulators and semiconductors, a line moved by 0.03 eV on average and 0.16 at most with the holes twice as far apart, at the same coverage (21 holes, in PBEsol); by 0.03 eV on average and 0.10 at most with a thicker slab (9 holes, in PBEsol); by 0.01 eV on average and 0.08 at most with a finer k-mesh (15 holes, in PBEsol); by 0.03 eV on average and 0.13 at most with a cutoff of 600 eV and exact projectors (9 holes, in r²SCAN). No shift of a surface species from a free molecule was checked against measurements, and such a one also has the error of the face's vacuum level. The lines are for this coverage, and include the field of the species in the other cells. In three PBEsol tests outside metals, a quarter of the coverage moved a line by 0.14 to 0.37 eV, or 14 to 27% of the species' change to the vacuum level. A line also depends on its structure: bonds 0.02 Å shorter moved one molecule's Hf 4f by 0.22 eV.", "substrate": {"about": "Its own lines are of a hole on one atom near the clean slab's middle, which is only 4 Å under its outermost atoms, moved by their initial-state shifts to the mean of that element's atoms there.", "binding_energy_eV": {"Ge 3d5/2": {"r²SCAN": 33.8, "HSE06": 33.82, "PBEsol": 33.82}}, "standard_deviation_of_those_atoms'_levels_in_r²SCAN_eV": {"Ge": 0.07}, "electronic_permittivity_in_the_slab's_middle_in_r²SCAN": 16.1, "change_of_the_vacuum_level_from_the_clean_face's_in_r²SCAN_eV": -0.64}, "lines": [{"line": "P 2p3/2", "atom": "P1", "which_is": "P in PH3, bonded to 3 H, and to Ge of the surface", "atoms_like_it_with_itself": 1, "bond_lengths_ang": {"H": [1.41, 1.41, 1.41], "surface Ge": [2.39]}, "height_over_the_clean_face's_outermost_heavy_atom_ang": 1.4, "binding_energy_eV": {"r²SCAN": 136.54, "HSE06": 136.56, "PBEsol": 136.32}, "shifts": [{"from": "free PH3's P bonded to 3 H", "eV": {"r²SCAN": -0.5, "HSE06": -0.48, "PBEsol": -0.72}, "initial-state_part_in_r²SCAN_eV": 2.47, "final-state_part_in_r²SCAN_eV": -2.97}], "in_r²SCAN": {"bader_charge_without_and_with_the_hole_e": [1.48, 0.2], "species'_gain_of_bader_electrons_with_the_hole": 0.54, "correction_for_the_hole's_images_already_included_eV": 2.36}}, {"line": "Ge 3d5/2", "atom": "Ge2", "which_is": "surface Ge bonded to 3 Ge, and to P of the species", "atoms_like_it_with_itself": 1, "bond_lengths_ang": {"Ge": [2.47, 2.47, 2.59], "species P": [2.39]}, "height_over_the_clean_face's_outermost_heavy_atom_ang": -0.7, "binding_energy_eV": {"r²SCAN": 34.12, "HSE06": 34.17, "PBEsol": 34.13}, "shifts": [{"from": "the substrate's own line", "eV": {"r²SCAN": 0.32, "HSE06": 0.35, "PBEsol": 0.3}, "initial-state_part_in_r²SCAN_eV": 0.17, "final-state_part_in_r²SCAN_eV": 0.15}], "in_r²SCAN": {"bader_charge_without_and_with_the_hole_e": [0.07, -0.14], "correction_for_the_hole's_images_already_included_eV": 2.2}}], "agreement_of_the_functionals": {"shifts_whose_sign_they_agree_on": 2, "shifts_whose_sign_they_disagree_on": 0, "their_mean_span": "0.14 eV, or 34% of the shifts' mean size"}, "clean_face's_top_atoms'_binding_energies_in_r²SCAN_eV": ["Ge bonded to 3 Ge, 0.0 Å deep: 33.29", "Ge bonded to 4 Ge, 1.6 Å deep: 33.65", "Ge bonded to 3 Ge, 0.8 Å deep: 33.86"], "structure": {"about": "In Å, with z along the outward normal. The atoms with lines are numbered, and the rest of the species and the slab's nearest atoms follow.", "cell_ang": [[11.313, 0.0, 0.0], [0.0, 11.313, 0.0], [0.0, 0.0, 22.0]], "atoms": ["P1 0.00 0.00 0.00", "Ge2 -0.87 0.88 -2.04", "H -0.90 -0.64 0.88", "H 0.99 -1.00 -0.16", "H 0.65 0.89 0.88", "Ge -1.84 -1.17 -3.05", "Ge 1.17 1.84 -3.05", "Ge -2.64 2.64 -1.34", "Ge 3.01 -3.01 -1.40", "Ge -3.09 0.25 -4.60", "Ge -0.25 3.09 -4.60"]}, "run_times": ["the ground state of a slab in VASP, in PBEsol and then r²SCAN, with its answer to a field (76 atoms): 1,260 s on 16 vCPUs (AMD EPYC).", "the ground state of a slab in VASP, in PBEsol and then r²SCAN and then HSE06 (76 atoms): 2,375 s on 16 vCPUs (Intel Xeon).", "a core hole of a slab in VASP, in PBEsol and then r²SCAN, 2 runs (76 atoms): 486 to 767 s each on 16 vCPUs (AMD EPYC).", "a core hole of a slab in VASP, in PBEsol and then r²SCAN and then HSE06, 2 runs (76 atoms): 1,351 to 1,353 s each on 16 vCPUs (Intel Xeon)."]}